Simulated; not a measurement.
{"formula": "Ca3Hf3WN8", "space_group": "R-3m", "property": "refractive index and optical absorption", "method": {"name": "r²SCAN by independent particles, moved to HSE06's gap, without excitons, local fields, phonons or spin–orbit coupling", "program": "dft", "known_error": "In our tests on 54 crystals with direct gaps over 1.2 eV, it missed the refractive index measured below the gap by 3% on average, while Abbe numbers were about a quarter too high, and absorption near the edge was often only half the measured."}, "notes": ["If p, d or f levels of W form a band edge, spin–orbit coupling mixes them, which can brighten a weak or forbidden transition, though not one that parity forbids.", "The onsets share the error of HSE06's gap. In our tests on 150 semiconductors to which it gave 1 to 4 eV, HSE06 missed the measured gap by 0.3 eV on average, and was up to about 1 eV too narrow in ionic ones."], "caution": "Some of these results are doubtful; see the notes after them.", "values": {"refractive_index_at_long_wavelengths": 2.8, "electronic_permittivity": 7.85, "refractive_index_at_589_nm": 3.23, "refractive_index_at_589_nm_by_polarisation": {"across c": 3.37, "along c": 2.92}, "birefringence_at_long_wavelengths": 0.305, "birefringence_at_589_nm": 0.449, "abbe_number": null, "onset_of_direct_absorption_at_1_per_μm_eV": 2.04, "onset_above_band_gap_eV": 0.68, "onset_of_direct_absorption_at_10_per_μm_eV": 2.63, "direct_absorption_at_589_nm_per_μm": 1.2, "efficiency_of_an_ideal_solar_cell_0.5_μm_thick_by_direct_absorption_percent": 14.8}, "structure": {"cell": {"a": 6.41, "c": 16.836}, "sites": [["Ca", "9d", 0.5, 0, 0.5], ["Hf", "9e", 0.5, 0, 0], ["W", "3a", 0, 0, 0], ["N", "6c", 0, 0, 0.2627], ["N", "18h", 0.1557, 0.8443, 0.0663]], "relaxed_in": "r²SCAN", "starting_structure": "a calculated one from the Alexandria database"}, "ground_state": {"method": "r²SCAN", "program": "dft", "energy_above_hull_meV_per_atom": 51, "magnetic_order": "none"}, "notes_on_the_results": {"notes": ["Every transition is moved up by 0.59 eV, which makes the least direct gap 1.36 eV, as in HSE06. That is also its band gap.", "The transition across r²SCAN's least direct gap, at Γ, is forbidden or nearly so: its Kane energy 2|p|²/m is under 0.01 eV. The first transition at that point whose mean Kane energy is 1 eV or more lies 0.84 eV higher.", "Direct absorption that is under 1 per μm, but can still matter in a thick piece, begins at the least direct gap of 1.36 eV.", "The polarisations' onsets lie close together: their spread, from where one reaches 1 per μm to where all do, is 0.05 eV.", "Up to 8 eV, the mean ε₂, smoothed, has peaks of 11 at 3.4 eV, 5.4 at 5.7 eV and 5.7 at 6.6 eV.", "Light of 589 nm lies above the direct gap, so the index there is the real part of a complex one, which we haven't tested and which can change fast with the wavelength. The mean index rises by 0.4141 from 656 to 486 nm, for an Abbe number of 5.4, which doesn't count, since the crystal absorbs at or near those wavelengths.", "Sunlight (AM1.5G) offers 34.3 mA/cm² above the band gap of 1.36 eV, of which a film 500 nm thick on a mirror, with no reflection at its front, absorbs 15.5. With only the radiative loss of a perfect absorber with that gap, a film's efficiency would be 14.8%.", "Spin–orbit coupling, which is left out, narrows the least direct gap by 0.06 eV, and may move the onsets by as much.", "The remaining notes are on the crystal's structure and ground state.", "At its size, the gap in r²SCAN is typically 20 to 40% too narrow, by our tests, and can be under half the real one."]}, "run_times": {"this_property": ["HSE06 single point with band energies (15 atoms, 108 k-points, bands at 2 k-points): 57 s on 16 vCPUs (AMD EPYC).", "r²SCAN single point with independent-particle optics, 2 runs (15 atoms, 196 k-points): 22 s (1 k-point for the optics, 55 empty bands) and 6.0 min (79 empty bands) on 4 vCPUs (AMD EPYC).", "Together these used 41 vCPU-minutes."]}}